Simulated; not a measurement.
{"formula": "ScRu2Si", "space_group": "P4/mmm", "property": "optical response and colour of a metal", "method": {"name": "r²SCAN", "program": "dft", "known_error": "In our tests on 21 metals, its reflectance near 633 nm missed the measured one by 4 percentage points in the median, but by 19 to 28 in copper, TiN and AuAl₂, and in an earlier test by 38 in VN."}, "notes": ["The spectrum is that of independent particles, without local fields or spin–orbit coupling. The free electrons' damping isn't calculated, but taken as 0.1 eV. The transitions between bands are smeared by 0.1 eV, and their lifetimes, which would smooth peaks and dips, are left out.", "A reflectance is a flat surface's at normal incidence, and the colour is that of its mirror reflection in daylight. They and ε are means over polarisations. The film is free-standing and has that mean ε, and the sunlight is AM1.5G. The sphere is far smaller than the wavelength, and a value for a range is a mean over photon energy.", "The lowest plasmon is taken as the first energy at which ε₁ rises through zero with an ε₂ under 2, or under 5 if that zero is sharp. The strongest peak of energy loss can lie far higher."], "structure": {"cell": {"a": 4.254, "c": 3.095}, "sites": [["Sc", "1a", 0, 0, 0], ["Ru", "2e", 0, 0.5, 0.5], ["Si", "1c", 0.5, 0.5, 0]], "relaxed_in": "r²SCAN", "starting_structure": "a calculated one from the Alexandria database"}, "values": {"unscreened_plasma_energy_of_free_electrons_eV": 5.44, "least_unscreened_plasma_energy_over_polarisations_eV": 5.31, "polarisation_of_plasmon_and_onset": "none, as they are those of the mean ε", "lowest_plasmon_eV": 1.24, "interband_onset_eV": null, "width_of_clear_window_above_plasmon_eV": 0.0, "reflectance_percent": {"450 nm": 43, "550 nm": 42, "633 nm": 40, "650 nm": 40}, "permittivity_at_633_nm": {"ε1": 8.8, "ε2": 12}, "interband_ε2": {"0.5 eV": 32, "0.75 eV": 7.1, "1 eV": 3.5, "1.25 eV": 2.9, "1.5 eV": 9.8, "2 eV": 12, "3 eV": 14, "5 eV": 17}, "colour_CIELAB": {"L*": 70, "a*": -1, "b*": -2, "C*": 2}, "sunlight_absorbed_by_an_opaque_piece_percent": 50, "daylight_through_a_10_nm_film_percent": 31, "width_of_hyperbolic_range_eV": 0.0, "absorption_of_a_small_sphere_in_water_um2_per_um3": {"400 to 700 nm": 10, "700 to 1350 nm": 9.5}, "mean_interband_ε2_from_800_to_2500_nm": 8.0}, "ground_state": {"method": "r²SCAN", "program": "dft", "energy_above_hull_meV_per_atom": 30, "magnetic_order": "none"}, "notes_on_the_results": {"notes": ["The free electrons' plasma energy is 5.44 eV (5.3 across c and 5.7 along c). With the transitions between bands, the lowest plasmon lies at 1.24 eV, where the mean ε₁ rises through zero and ε₂, with the free electrons' part, is 4.2. With such a loss a zero counts only if its width is under a fifth of its energy, and this one's width is 0.14 eV, which depends on the assumed damping.", "Up to 8 eV, the mean ε₂ of the transitions between bands has local peaks of 16 at 3.2 eV and 20 at 4.2 eV. It is already over 1 at 0.3 eV, the lowest energy that is looked at, so no onset is given. It is over 1 at the plasmon, so no clear window, in which it would stay under 1, opens there.", "Between 0.5 and 5 eV, a small sphere of it in water absorbs with its most prominent peak at 1.19 eV, where its cross-section for each volume is 32 μm² per μm³ and ε is −3.4 + 3.1i for the polarisation that absorbs most. The sphere's plasmon needs ε₁ near −3.5 and a small ε₂.", "From 4.96 eV to 5.93 eV, ε₁ is negative for one polarisation and positive for another, and that is the widest of several such stretches. But to count as hyperbolic it has to be larger in size than ε₂ in both, and no such range is 0.05 eV wide. Within that stretch it comes nearest at 5.30 eV, where ε is −2.0 + 14i across c and 1.9 + 14i along c."]}, "run_times": {"this_property": ["r²SCAN single point with independent-particle optics (4 atoms, 980 k-points, 490-point k-mesh for the optics, 58 bands, k·p interpolation between the k-points): 43 s on 4 vCPUs (Intel Xeon)."]}}